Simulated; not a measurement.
{"formula": "Ca2Bi10O17", "space_group": "P1", "property": "refractive index and optical absorption", "method": {"name": "r²SCAN+rVV10 by independent particles, moved to HSE06's gap, without excitons, local fields, phonons or spin–orbit coupling", "program": "dft", "known_error": "In our tests on 54 crystals with direct gaps over 1.2 eV, it missed the refractive index measured below the gap by 3% on average, while Abbe numbers were about a quarter too high, and absorption near the edge was often only half the measured."}, "notes": ["Local fields would lower the index and the absorption most for light polarised perpendicular to its layers. In our tests on four layered semiconductors, that index less the one within the layers was 0.2 to 0.6 too high, so a large birefringence may be half the real one, and a small one many times too small or of the wrong sign. If p, d or f levels of Bi form a band edge, spin–orbit coupling mixes them, which can brighten a weak or forbidden transition, though not one that parity forbids, and can shrink the spread between polarisations.", "The onsets share the error of HSE06's gap. In our tests on 56 compounds of Tl, Pb or Bi, HSE06 without spin–orbit coupling missed the measured gap by 0.5 eV on average, and was usually too wide.", "Coordinates of k are in the reciprocal axes of the conventional cell.", "The remaining notes are on the crystal's structure and ground state.", "Without spin–orbit coupling, a wide gap in r²SCAN+rVV10 of an oxide of Bi is typically within about 10% of the measured edge of absorption.", "With spin–orbit coupling a gap in r²SCAN+rVV10 is usually too narrow, so it needn't be nearer the real one than the gap without."], "caution": "Some of these results are doubtful; see the notes after them.", "values": {"refractive_index_at_long_wavelengths": 2.3, "electronic_permittivity": 5.3, "refractive_index_at_589_nm": 2.41, "refractive_index_at_589_nm_by_polarisation": {"at 16° from c": 2.33, "at 20° from a": 2.44, "at 29° from b": 2.47}, "birefringence_at_long_wavelengths": 0.117, "birefringence_at_589_nm": 0.144, "abbe_number": 16, "onset_of_direct_absorption_at_1_per_μm_eV": 3.51, "onset_above_band_gap_eV": 0.04, "onset_of_direct_absorption_at_10_per_μm_eV": 3.83, "direct_absorption_at_589_nm_per_μm": 0, "efficiency_of_an_ideal_solar_cell_0.5_μm_thick_by_direct_absorption_percent": 1.2}, "structure": {"cell": {"a": 7.365, "b": 7.161, "c": 9.818, "alpha": 94.36, "beta": 103.15, "gamma": 104.34}, "sites": [["Ca", "1a", 0, 0, 0], ["Ca", "1a", 0.6227, 0.5106, 0.9799], ["Bi", "1a", 0.2355, 0.1349, 0.6963], ["Bi", "1a", 0.2123, 0.6278, 0.6357], ["Bi", "1a", 0.3117, 0.895, 0.3042], ["Bi", "1a", 0.4164, 0.4034, 0.3036], ["Bi", "1a", 0.5182, 1.0058, 1.0177], ["Bi", "1a", 0.6837, 0.1564, 0.6322], ["Bi", "1a", 0.7681, 0.6712, 0.6896], ["Bi", "1a", 0.8203, 0.8345, 0.3311], ["Bi", "1a", 0.9201, 0.3176, 0.2816], ["Bi", "1a", 1.1359, 0.518, 0.9833], ["O", "1a", 0.0316, 0.8154, 0.6373], ["O", "1a", 0.1451, 0.1606, 0.2268], ["O", "1a", 0.1579, 0.5546, 0.2726], ["O", "1a", 0.2424, 0.8179, 0.0822], ["O", "1a", 0.409, 0.4861, 0.1106], ["O", "1a", 0.2692, 0.1425, 0.9085], ["O", "1a", 0.3324, 0.6226, 0.8504], ["O", "1a", 0.3972, 0.9358, 0.6552], ["O", "1a", 0.5492, 0.3247, 0.7452], ["O", "1a", 0.5547, 0.7815, 0.3839], ["O", "1a", 0.5287, 0.1204, 0.2334], ["O", "1a", 0.7673, 0.5376, 0.3114], ["O", "1a", 0.7396, 0.8422, 0.1142], ["O", "1a", 0.7878, 0.2764, 0.0649], ["O", "1a", 0.8258, 0.0154, 0.7759], ["O", "1a", 0.8816, 0.6788, 0.9007], ["O", "1a", 0.9264, 0.4404, 0.6709]], "relaxed_in": "r²SCAN+rVV10", "starting_structure": "a calculated one from the Alexandria database"}, "ground_state": {"method": "r²SCAN+rVV10", "program": "dft", "energy_above_hull_meV_per_atom": 38, "magnetic_order": "none"}, "notes_on_the_results": {"notes": ["Every transition is moved up by 0.66 eV, which makes the least direct gap 3.51 eV, as in HSE06. The band gap in HSE06 is 3.47 eV, and without phonons nothing is absorbed between the two.", "The transition across r²SCAN+rVV10's least direct gap, at the zone-boundary point k = (0.5, 0, 0), is weak: its Kane energy 2|p|²/m is 0.44 eV, as a mean over polarisations. The first transition at that point whose mean Kane energy is 1 eV or more lies 0.99 eV higher.", "Some polarisation reaches 1 per μm at 3.51 eV, and at 3.60 eV all of them do, a spread of 0.08 eV. The first polarisation lies at 10° from b and the last at 17° from c, 86° apart.", "Up to 11 eV, the mean ε₂, smoothed, has a peak of 6.9 at 6.2 eV.", "Spin–orbit coupling, which is left out, narrows the least direct gap by 0.22 eV, and may move the onsets by as much.", "The remaining notes are on the crystal's structure and ground state.", "The crystal's relaxation moved far from the starting structure.", "The ground state's band edges weren't searched for again with spin–orbit coupling, so its gap with that may be too wide."]}, "run_times": {"this_property": ["HSE06 single point with band energies (29 atoms, 24 k-points, bands at 8 k-points): 56 s on 32 vCPUs (AMD EPYC).", "r²SCAN+rVV10 single point with independent-particle optics, 2 runs (29 atoms, 48 k-points): 52 s (1 k-point for the optics, 59 empty bands) and 16 min (108 empty bands) on 16 vCPUs (AMD EPYC).", "Together these used 5.1 vCPU-hours."]}}